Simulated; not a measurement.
{"formula": "C8H8OS", "space_group": "P2_1/c", "property": "refractive index and optical absorption", "method": {"name": "r²SCAN+rVV10 by independent particles, moved to HSE06's gap, without excitons, local fields, phonons or spin–orbit coupling", "program": "dft", "known_error": "In our tests on three crystals of molecules or rare-gas atoms the refractive index was 6 to 9% too high, partly because their relaxed cells are denser than the measured ones."}, "notes": ["Local fields, which are strong in a molecule or a molecular ion, would lower the index most along its bonds, and can halve the birefringence, though they hardly changed a carbonate's.", "The onsets rest on HSE06's gap, which is too narrow in such crystals, and leave out excitons, which lower a real edge and so take back much of that error, or reverse it. In our two tests, that gap lay 0.3 and 0.4 eV above the measured edge of absorption.", "Coordinates of k are in the reciprocal axes of the conventional cell.", "The remaining notes are on the crystal's structure and ground state.", "In a crystal of molecules, the gap in r²SCAN+rVV10 was typically 35 to 45% narrower than by G₀W₀ in our tests."], "values": {"refractive_index_at_long_wavelengths": 2.01, "electronic_permittivity": 4.05, "refractive_index_at_589_nm": 2.23, "refractive_index_at_589_nm_by_polarisation": {"nearly perpendicular to the bc plane": 1.81, "at 7° from c": 2.29, "along b": 2.52}, "birefringence_at_long_wavelengths": 0.511, "birefringence_at_589_nm": 0.714, "abbe_number": 3.6, "onset_of_direct_absorption_at_1_per_μm_eV": 2.78, "onset_above_band_gap_eV": 0.02, "onset_of_direct_absorption_at_10_per_μm_eV": 2.8, "direct_absorption_at_589_nm_per_μm": 0, "efficiency_of_an_ideal_solar_cell_0.5_μm_thick_by_direct_absorption_percent": 7.4}, "structure": {"cell": {"a": 7.846, "b": 8.108, "c": 11.632, "beta": 110.73}, "sites": [["C", "4e", 0.0906, 0.1022, 0.4021], ["C", "4e", 0.2103, 0.0552, 0.9744], ["C", "4e", 0.2383, 0.0989, 0.8679], ["C", "4e", 0.2447, 0.5949, 0.5392], ["C", "4e", 0.3161, 0.7394, 0.5142], ["C", "4e", 0.3216, 0.0011, 0.7954], ["C", "4e", 0.381, 0.732, 0.9178], ["C", "4e", 0.3869, 0.6642, 0.3266], ["H", "4e", -0.0338, 0.1617, 0.4024], ["H", "4e", 0.0569, 0.5217, 0.8643], ["H", "4e", 0.1547, 0.1495, 0.0171], ["H", "4e", 0.1892, 0.0941, 0.4957], ["H", "4e", 0.2106, 0.5937, 0.6221], ["H", "4e", 0.3293, 0.6583, 0.077], ["H", "4e", 0.44, 0.6109, 0.9162], ["H", "4e", 0.4548, 0.7124, 0.2671], ["O", "4e", 0.3369, 0.0685, 0.7027], ["S", "4e", 0.1837, 0.2066, 0.3011]], "relaxed_in": "r²SCAN+rVV10", "starting_structure": "a measured one from the Crystallography Open Database"}, "ground_state": {"method": "r²SCAN+rVV10", "program": "dft", "energy_above_hull_meV_per_atom": 213, "magnetic_order": "none"}, "notes_on_the_results": {"notes": ["Every transition is moved up by 0.60 eV, which makes the least direct gap 2.78 eV, as in HSE06. The band gap in HSE06 is 2.76 eV, and without phonons nothing is absorbed between the two.", "The transition across r²SCAN+rVV10's least direct gap, at a point near k = (0.15, 0, −0.24), is weak: its Kane energy 2|p|²/m is 0.24 eV, as a mean over polarisations. The first transition at that point whose mean Kane energy is 1 eV or more lies 1.32 eV higher. But absorption is strong just above that gap, so the transition across the least direct gap doesn't describe the edge.", "The polarisations' onsets lie close together: their spread, from where one reaches 1 per μm to where all do, is 0.05 eV.", "Up to 10 eV, the mean ε₂, smoothed by 0.1 eV, has 6 peaks, of which the lowest in energy and the most prominent are 6.2 at 2.9 eV, 4.6 at 3.6 eV, 4.2 at 4.2 eV and 3.8 at 4.7 eV.", "Sunlight (AM1.5G) offers 3.4 mA/cm² above the band gap of 2.76 eV, of which a film 500 nm thick on a mirror, with no reflection at its front, absorbs 3.3. With only the radiative loss of a perfect absorber with that gap, a film's efficiency would be 7.4%.", "The remaining notes are on the crystal's structure and ground state.", "Its volume ends 5% smaller than in the measured structure from which it began. The calculation leaves out thermal and zero-point expansion."]}, "run_times": {"this_property": ["HSE06 single point with band energies (72 atoms, 18 k-points, bands at 10 k-points): 39 s on 32 vCPUs (Intel Xeon).", "r²SCAN+rVV10 single point with independent-particle optics (72 atoms, 24 k-points, 12-point k-mesh for the optics, 274 bands, k·p interpolation between the k-points): 25 s on 16 vCPUs (AMD EPYC).", "r²SCAN+rVV10 single point with independent-particle optics (72 atoms, 24 k-points, 1 k-point for the optics, 93 empty bands): 26 s on 16 vCPUs (Intel Xeon).", "Together these used 34 vCPU-minutes."]}}